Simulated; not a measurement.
{"series": "Ru(cyclo[CCHCHCHCH])(Cp)* (Cp is cyclopentadienyl, C5H5), on the clean faces of conductors", "what_changes": "the face", "about": "These values are gathered from the members' own records, and the series may have further members that aren't given here. A pair of members is compared in the methods that have both. The methods disagree on it if two put it in opposite orders, each by more than any stated margin, and it's otherwise too close to tell if one is within that margin. Signs are counted likewise. A percentage is null where the mean size is within the margin. Agreement between methods doesn't show that they're right.", "quantities": [{"quantity": "the energy of Ru(solid) + 10 CH4(g) → Ru(cyclo[CCHCHCHCH])(Cp)* + 15.5 H2(g), in eV", "methods_and_checks": ["Plane-wave PAW DFT. rev-vdW-DF2 made the structures and vibrations, from starts that learned potentials proposed, and r²SCAN+rVV10, optB88-vdW and RPBE are single points on those structures. optB88-vdW is close kin to rev-vdW-DF2, so their agreement shows little, and RPBE has no dispersion, so it binds large fragments too weakly. A star marks what is adsorbed. Each fragment is alone in its cell on a clean face, where a film that grows is crowded and rough. Energies are electronic, with no zero-point energy unless they say so. Against 9 binding energies of H, O and small molecules on Ru, Rh and Ir, derived from measurements, the mean absolute error was 0.33 eV (29% of the mean size) in rev-vdW-DF2, 0.49 (43%) in r²SCAN+rVV10, 0.33 (29%) in optB88-vdW and 0.29 (25%) in RPBE. In rev-vdW-DF2, all of them were too strong. RPBE's error is mostly that of NH₃ and two alkanes, which it binds too weakly or not at all. In rev-vdW-DF2, 7 differences between them of over 0.2 eV (0.61 on average) were 25% off, and 100% had the right sign. So rev-vdW-DF2 missed our pass mark (0.2 eV and 25%, with differences under 50% off and 85% right in sign). Trends between faces are barely tested. No measured case had a halogen, a precursor or a large ligand, or was on Mo or a compound. In all 26 whole reactions that were checked against tabulated enthalpies (of metal halides, carbonyls and RuO₄), all four methods put the way from the gaseous precursor to the film too far uphill, by a mean 1.6 to 1.9 eV a molecule (47% to 57% of the mean size). Their spread doesn't show this error, and how it's shared among the steps is unknown."], "members": [{"member": "CsCl-type RuSi(110)", "rev-vdW-DF2": 10.62, "r²SCAN+rVV10": 11.93, "optB88-vdW": 10.62, "RPBE": 13.56}, {"member": "Ru(0001)", "note": "It has a ring that lies on the slab, and holds its Ru by only one carbon, so it's well on the way to splitting.", "rev-vdW-DF2": 8.98, "r²SCAN+rVV10": 10.06, "optB88-vdW": 9.07, "RPBE": 12.24}, {"member": "Ru(10-11)", "note": "It has a ring that lies on the slab, and holds its Ru by only one carbon, so it's well on the way to splitting.", "rev-vdW-DF2": 8.29, "r²SCAN+rVV10": 9.32, "optB88-vdW": 8.39, "RPBE": 11.57}, {"member": "Ru(10-15)", "note": "It has a ring that lies on the slab, and holds its Ru by only one carbon, so it's well on the way to splitting.", "rev-vdW-DF2": 8.01, "r²SCAN+rVV10": 9.08, "optB88-vdW": 8.17, "RPBE": 11.55}, {"member": "RuAl(100)", "rev-vdW-DF2": 10.08, "r²SCAN+rVV10": 11.68, "optB88-vdW": 9.97, "RPBE": 12.5}, {"member": "RuAl(110)", "note": "It has a ring that lies on the slab, and holds its Ru by only one carbon, so it's well on the way to splitting.", "rev-vdW-DF2": 9.74, "r²SCAN+rVV10": 10.99, "optB88-vdW": 9.8, "RPBE": 12.7}], "agreement": {"margin": 0.05, "all methods but RPBE": {"on_each_member's_sign": {"agree": 6, "disagree": 0}, "on_each_pair's_order": {"agree": 15, "disagree": 0}}, "all methods": {"on_each_member's_sign": {"agree": 6, "disagree": 0}, "on_each_pair's_order": {"agree": 13, "disagree": 1, "too_close_to_tell": 1}}, "r²SCAN+rVV10 against rev-vdW-DF2": {"on_each_member's_sign": {"agree": 6, "disagree": 0}, "on_each_pair's_order": {"agree": 15, "disagree": 0}, "mean_difference": 1.22, "mean_absolute_difference_as_percent_of_the_mean_size": 13.2, "mean_absolute_difference_in_changes_between_members_as_percent_of_their_mean_size": 19.5}, "optB88-vdW against rev-vdW-DF2": {"on_each_member's_sign": {"agree": 6, "disagree": 0}, "on_each_pair's_order": {"agree": 15, "disagree": 0}, "mean_difference": 0.05, "mean_absolute_difference_as_percent_of_the_mean_size": 0.9, "mean_absolute_difference_in_changes_between_members_as_percent_of_their_mean_size": 8.8}, "RPBE against rev-vdW-DF2": {"on_each_member's_sign": {"agree": 6, "disagree": 0}, "on_each_pair's_order": {"agree": 13, "disagree": 1, "too_close_to_tell": 1}, "mean_difference": 3.07, "mean_absolute_difference_as_percent_of_the_mean_size": 33.0, "mean_absolute_difference_in_changes_between_members_as_percent_of_their_mean_size": 36.1}}}]}